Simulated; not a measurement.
{"formula": "Cu2CdSiTeSe3", "space_group": "Cm", "property": "point defect", "of": {"defect": "N on Se's site", "site": ["Se", "2a", 0.8913, 0, 0.7448]}, "method": {"name": "HSE06 supercell at one k-point, with the atoms held where r²SCAN left them after a search in PBEsol, and corrected for its size", "program": "VASP 6.6.1, with our DFT code for the band gap and the permittivities, and pydefect 0.10.1 for the correction", "known_error": "Only two deep acceptors' levels were checked, which were 0.06 and 0.13 eV deeper than measured."}, "notes": ["Charges from +1 to −1 were calculated, in a supercell of 48 atoms whose images lie 10.7 Å apart. There, at one mean-value k-point, away from Γ, VASP relaxed eleven defect structures with PBEsol, and then, with r²SCAN, the best at each charge that the defect held. A relaxation stops, often at its first step in the second functional, once it is predicted to gain under 4 meV more in the first or 8 meV in the second, and that gain is counted. One that runs out of steps may have up to 50 meV left. The size correction (after Kumagai and Oba) uses a static permittivity of 11.2 to 12.0 by axis. Of two sites it is on the one that is lowest at a charge of −1, by 0.07 eV in PBEsol. Its other charges were started only there, and on another site its levels may differ.", "Only the nearest neighbours are listed, so longer bonds may be left out.", "The remaining notes are on the crystal's structure and ground state.", "r²SCAN puts Cu's and Ag's filled d levels too high, so such a compound's gap is typically 0.6 to 1.1 eV too narrow, and can close."], "caution": "Some of these results are doubtful; see the notes after them.", "structure": {"cell": {"a": 8.287, "b": 8.237, "c": 6.878, "beta": 126.03}, "sites": [["Cu", "4b", 0, 0.2373, 0], ["Cd", "2a", 0.4943, 0, 0.4776], ["Si", "2a", 0.9767, 0, 0.4798], ["Te", "2a", 0.3524, 0, 0.7599], ["Se", "2a", 0.8913, 0, 0.7448], ["Se", "4b", 0.3576, 0.2779, 0.2237]], "relaxed_in": "r²SCAN", "starting_structure": "a calculated one from the Open Quantum Materials Database"}, "values": {"host_band_gap_eV": 1.37, "stable_charges": [0, -1], "transition_levels": [{"charges": "0/-1", "above_valence_band_eV": null, "below_conduction_band_eV": null}]}, "ground_state": {"method": "r²SCAN", "program": "our DFT code", "energy_above_hull_meV_per_atom": 21, "magnetic_order": "none"}, "notes_on_the_results": {"notes": ["VASP then ran HSE06 on two of the defect's structures and on the perfect cell, with the atoms held. Those are the states that were stable in r²SCAN or might become so, and the hybrid hasn't tested any other charge. The valence-band top is the perfect cell's highest level, moved by r²SCAN's step from its k-point to the true top, and the gap of 1.4 eV is HSE06's by our DFT code. These values leave out spin–orbit coupling, which narrows the ground state's gap by 0.06 eV.", "A carrier that is widely spread in r²SCAN isn't shown to be localised in the hybrid. In so small a cell its exchange with itself and the size correction then make its level too deep, so that isn't settled. In our tests such acceptors came out 0.15 to 0.35 eV deeper than measured.", "As the Fermi level rises through the gap, the defect's charge goes from 0 to −1. (0/−1) isn't settled, and came out 0.35 eV above the valence-band top and 1.02 eV below the conduction-band bottom. No positive state was found to be stable in the gap.", "Counting from the valence-band top, the study from r²SCAN's energies, in the same gap, has (0/−1) at 0.15 eV.", "At a charge of −1, it has 1 Si at 1.69 Å, 2 Cu at 1.97 Å and 1 Cd at 2.22 Å, where Se had 1 Si at 2.31 Å, 2 Cu at 2.42 Å and 1 Cd at 2.66 Å, and lies 0.3 Å off the site. At a charge of 0, with one unpaired electron and 59% of the atoms' spin on two Cu and one N, it has 1 Si at 1.70 Å, 2 Cu at 1.95 Å and 1 Cd at 2.26 Å, where Se had 1 Si at 2.31 Å, 2 Cu at 2.42 Å and 1 Cd at 2.66 Å, and lies 0.4 Å off the site, and 2 Cu atoms have moved 0.8 Å towards the defect's site."]}, "run_times": {"this_property": ["Our DFT code, r²SCAN single point (8 atoms, 60 k-points): 6 s on 4 vCPUs (AMD EPYC 9R45).", "Our DFT code, HSE06 single point with band energies (8 atoms, 75 k-points, bands at 3 k-points): 87 s on 16 vCPUs (Intel Xeon 6975P-C).", "Our DFT code, r²SCAN single point with band energies (8 atoms, 5×5×5 k-mesh, bands at 4 k-points): 13 s on 4 vCPUs (Intel Xeon 6975P-C).", "Our DFT code, r²SCAN DFPT Γ-point phonons, permittivity and Born charges with their ground state (8 atoms, 200 k-points, further k-points of its own for the field's response): 3.0 min on 16 vCPUs (AMD EPYC).", "pydefect, finite-size charge corrections, 11 runs: 2 to 3 s each on 4 vCPUs (AMD EPYC), summing to 27 s.", "Its runs, timed or not, include those on the perfect crystal, and the semilocal search for the defect's structures."]}}